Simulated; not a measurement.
{"formula": "Gd(SO4)(OH)", "space_group": "P2_1/c", "property": "band gap", "method": {"name": "HSE06, without phonons or spin–orbit coupling", "program": "dft"}, "notes": ["HSE06 with spin–orbit coupling isn't set up here for magnets.", "Coordinates of k are in the reciprocal axes of the conventional cell.", "The remaining notes are on the crystal's structure and ground state.", "r²SCAN can choose the wrong magnetic order, or give one to a crystal that really has none."], "caution": "The crystal's structure or ground state is in some doubt; see the notes after the results.", "structure": {"cell": {"a": 4.413, "b": 12.254, "c": 6.953, "beta": 111.02}, "sites": [["Gd", "4e", 0.1639, 0.0618, 0.3014], ["H", "4e", 0.2128, 0.6541, -0.0206], ["S", "4e", 0.4119, 0.1475, 0.8917], ["O", "4e", 0.1982, 0.0687, 0.9511], ["O", "4e", 0.2353, 0.2503, 0.8268], ["O", "4e", 0.235, 0.5826, 0.0432], ["O", "4e", 0.2917, 0.6661, 0.431], ["O", "4e", 0.4808, 0.0991, 0.7176]], "relaxed_in": "r²SCAN", "starting_structure": "a measured one from the Crystallography Open Database"}, "values": {"band_gap_eV": 7.49, "gap_type": "indirect", "valence_top_at": "zone-boundary point k = (0.5, 0.5, −0.5)", "conduction_bottom_at": "Γ", "least_direct_gap_eV": 7.68, "least_direct_gap_at": "zone-boundary point k = (0.5, 0.5, −0.5)", "band_gap_with_spin_orbit_eV": null}, "ground_state": {"method": "r²SCAN", "program": "dft", "energy_above_hull_meV_per_atom": 0, "band_gap_eV": 4.71, "magnetic_order": "antiferromagnetic", "kind_of_order_is_decided_in_this_method": false}, "notes_on_the_results": {"notes": ["The remaining notes are on the crystal's structure and ground state.", "The magnetic order is undecided, since the lowest states are too close to rank with confidence."], "on_the_method": {"known_error": "In our tests on 19 crystals other than halides to which it gave over 6 eV, HSE06 missed the measured gap, mostly an edge of absorption, by 0.65 eV on average, and was usually too narrow."}}, "run_times": {"this_property": ["HSE06 single point with band energies (32 atoms, 18 k-points, bands at 10 k-points, spin-polarised): 2.4 min on 16 vCPUs (AMD EPYC)."]}}